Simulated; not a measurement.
{"formula": "KBa4Np3O12", "space_group": "R-3", "property": "Mössbauer parameters", "of": {"nucleus": "237Np"}, "method": {"name": "r²SCAN", "program": "dft", "known_error": "In our tests its isomer shifts missed 6 measured ones by 6 mm/s on average, of a range of 92."}, "notes": ["The parameters are for atoms at rest. They are calculated with harder PAW data than usual. Velocities are for the γ ray of 59.54 keV. They are calculated without the U, on the structure and in the magnetic order that r²SCAN+U gave. The coupling is eQVzz, for the ground level's tabulated quadrupole moment Q of +3886 mb (Stone, IAEA, INDC(NDS)-0833, 2021).", "The isomer shift is against NpAl₂, from the density at the nucleus by a straight line that is fitted to the measured shifts of 6 sites. So few sites, of which only one is in a metal, make the known error itself unsure. The one of Np(VI) was missed by 16 mm/s when it was left out of the fit. We haven't compared this nucleus's calculated couplings with measured ones.", "Spin–orbit coupling is left out, which can move the gradients at and beside Np. In our tests it moved some heavy elements' by next to nothing, and Bi's in Bi₂Se₃ by over half.", "The gradients are those of the magnetic state, whose order, uneven filling of the orbitals or slight distortion can give a site a gradient or an asymmetry that the structure's symmetry forbids.", "The remaining notes are on the crystal's structure and ground state.", "The ground state's moments on neptunium are the spins alone, without the orbital moments that spin–orbit coupling brings. The real moments on neptunium, and their order, may be quite different, or they may vanish.", "With spin–orbit coupling a gap in r²SCAN+U is usually too narrow, so it needn't be nearer the real one than the gap without.", "r²SCAN+U can choose the wrong magnetic order, or give one to a crystal that really has none."], "caution": "The crystal's structure or ground state is in some doubt; see the notes after the results.", "structure": {"cell": {"a": 12.444, "c": 7.74}, "sites": [["K", "3a", 0, 0, 0], ["Ba", "3b", 0, 0, 0.5], ["Ba", "9d", 0.5, 0, 0.5], ["Np", "9e", 0.5, 0, 0], ["O", "18f", 0.0245, 0.2617, 0.5473], ["O", "18f", 0.0613, 0.1834, 0.1968]], "relaxed_in": "r²SCAN+U (U = 1 eV on Np)", "starting_structure": "a calculated one from the Alexandria database"}, "values": {"sites": {"Np": {"isomer_shift_mm_per_s": -36, "quadrupole_coupling_mm_per_s": null}}}, "ground_state": {"method": "r²SCAN+U", "program": "dft", "energy_above_hull_meV_per_atom": 2, "magnetic_order": "ferromagnetic"}, "notes_on_the_results": {"notes": ["At Np the calculation gives a quadrupole coupling eQVzz of +50.42 mm/s, from Vzz = +25.8 towards a neighbouring O and η = 0.02, with Vzz in 10²¹ V/m².", "No quadrupole coupling is given as a value, since the f shell may be partly filled, and this calculation can't be relied on for which of its orbitals are filled.", "No hyperfine field is given, since at Np it usually comes mostly from the 5f electrons' orbital moment, which needs spin–orbit coupling.", "The remaining notes are on the crystal's structure and ground state.", "The crystal's relaxation moved far from the starting structure.", "The crystal's relaxation began in space group Im-3m with 20 atoms in the primitive cell, and didn't keep that symmetry.", "The electrons with a U may settle in several states, and this is the lowest that a search found in this cell. An order of f orbitals can distort a crystal far more here than it really does."]}, "run_times": {"this_property": ["r²SCAN single point (20 atoms, 3×3×3 k-mesh, spin-polarised): 50 s on 4 vCPUs (Intel Xeon).", "r²SCAN single point (20 atoms, 5×5×5 k-mesh, spin-polarised): 38 s on 16 vCPUs (Intel Xeon).", "r²SCAN single point with electric field gradients (20 atoms, 5×5×5 k-mesh, spin-polarised, 800 eV cutoff): 78 s on 16 vCPUs (Intel Xeon).", "Together these used 34 vCPU-minutes."]}}